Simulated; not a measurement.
{"formula": "BaCoRhAs2", "space_group": "I-4m2", "property": "magnetic ordering temperature, exchange couplings and magnons", "method": {"name": "r²SCAN linear response, with a classical Monte Carlo", "program": "The DFT code and UppASD 6.0.2"}, "notes": ["The spins are turned slightly, with all the electrons free to relax, and the energy is mapped on E = −Σ J e·e over pairs of unit vectors, so a positive J favours parallel spins.", "The Curie–Weiss temperature is much rougher than an ordering temperature, and can have the wrong sign where couplings compete.", "A coupling's neighbours are the number of such pairs that an atom of its first site has, on average.", "The remaining notes are on the crystal's structure and ground state.", "r²SCAN puts the magnetic metals Cr, Fe and Co too low in energy beside many of their compounds, so one that has been made can seem unstable, most of all where that element is among its competing phases.", "r²SCAN can give a metal moments that are too large, or that the real one lacks, and can choose the wrong order."], "caution": "Some of these results are doubtful; see the notes after them.", "structure": {"cell": {"a": 4.092, "c": 12.52}, "sites": [["Ba", "2a", 0, 0, 0], ["Co", "2c", 0, 0.5, 0.25], ["Rh", "2d", 0, 0.5, 0.75], ["As", "4e", 0, 0, 0.3497]], "relaxed_in": "r²SCAN", "starting_structure": "a calculated one from the Alexandria database"}, "values": {"neel_temperature_K": 359, "mean_field_temperature_K": 551, "curie_weiss_temperature_K": 48, "model_keeps_the_order": true, "magnon_bandwidth_meV": 271, "fastest_magnon_speed_km_per_s": 81, "mean_spins_with_what_they_induce_μB": {"Co": 1.46}, "chief_couplings": [{"pair": "Co–Co", "distance_Å": 4.09, "neighbours": 4, "spins": "opposed", "J_meV": -15.9}, {"pair": "Co–Co", "distance_Å": 5.79, "neighbours": 4, "spins": "parallel", "J_meV": 15.7}, {"pair": "Co–Co", "distance_Å": 6.9, "neighbours": 8, "spins": "half opposed", "J_meV": 1.1}, {"pair": "Co–Co", "distance_Å": 8.18, "neighbours": 4, "spins": "parallel", "J_meV": 1.5}, {"pair": "Co–Co", "distance_Å": 9.15, "neighbours": 8, "spins": "opposed", "J_meV": -1.0}]}, "ground_state": {"method": "r²SCAN", "program": "dft", "energy_above_hull_meV_per_atom": 4, "magnetic_order": "antiferromagnetic"}, "notes_on_the_results": {"notes": ["In this calculation it is a metal.", "All of one atom's couplings add up to: Co +143 meV. In such a sum each counts as positive where it favours this order. The model fades them out between 12 and 24 Å, and each sum is of the faded ones, though the chief couplings are given whole. In the model, parallel spins lie 65 meV per spin above this order, with the structure held.", "In the model this order is stable against every small turn, so no spiral, canting or other order lies lower.", "In one direction its order has next to no stiffness, since its layers or chains are hardly coupled or since couplings cancel, and a lone layer or chain of such spins never quite orders. So the Monte Carlo's figure is only an estimate: the temperature at which the order spreads across the finite sample that was simulated, or across one of its layers. Whether and where the real crystal orders would depend on its anisotropy and on quantum fluctuations, which are left out.", "The magnons are from linear spin-wave theory without anisotropy. The long waves' speed in the slowest direction couldn't be settled. The higher magnons would be broadened by the electrons' spin flips.", "The response is on a k-mesh of 648 points, with a smearing of 0.1 eV.", "A metal's distant couplings converge slowly. In our test on 142 metals of up to 16 atoms, by the force theorem, a k-mesh 1.5 times as fine, with the couplings faded out by 36 Å, changed the mean-field temperature by a median 1%. It changed those stiffnesses and magnon speeds that we would give as values by a median 3%, and one in ten by over 14%, and it reversed the order's stability against small turns in 9 of the metals."]}, "run_times": {"this_property": ["r²SCAN single point (10 atoms, 96 k-points, spin-polarised, light settings): 24 s on 4 vCPUs (Intel Xeon).", "r²SCAN single point with exchange couplings (10 atoms, 648 k-points, spin-polarised): 6.6 min on 16 vCPUs (Intel Xeon).", "UppASD, classical Heisenberg Monte Carlo temperature scan with the model's ground state and spin waves (2 spins and 550 couplings per cell, supercells of some thousands of spins): 5.1 min on 2 vCPUs (AMD EPYC).", "Together these used 2.0 vCPU-hours."]}}